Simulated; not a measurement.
{"material": "amorphous Ge₃₅Se₃₆Te₂₉", "family": "infrared chalcogenide glasses", "design": {"base": "Se", "second": "Te", "second_percent": 29, "third": "Ge", "third_percent": 35, "fourth": null, "fourth_percent": 0}, "nominal_atomic_percent": {"Ge": 35.0, "Se": 36.0, "Te": 29.0}, "method": "A learned potential (a NEP) cooled 6 melts of about 100 atoms (starting temperature 1200 K) at 0.7 K/ps, under 0.3 GPa, and another, PET-MAD, annealed them. r²SCAN+rVV10 then relaxed each glass's atoms and volume at 0 K. The melts were cooled under a load, which was chosen to bring six trial glasses near their measured densities. So fast a quench leaves more disorder than a real glass has, and the composition may really crystallise or unmix. VASP then calculated the cells in r²SCAN+rVV10 at one k-point, without spin. A cell counts as relaxed if no force is over 0.15 eV/Å. A learned potential proposes how the ions follow a strain or a field, and directions in which it slides are pinned. That can leave one cell's modulus a fifth too high. The moduli are Voigt's averages, an upper bound. Neighbours are counted within 0.4 Å of the sum of their covalent radii but not across four-membered rings, and their means are over the atoms. The mean bond length averages each kind of bond's median. The formation energy is from the elements' crystals and molecules, whose runs had their own cutoff and k-meshes, with no correction. The electrons' responses are plain r²SCAN's. The spectrum is of independent electrons on a finer mesh, with the empty bands raised by HSE06's shift. Tauc's line is fitted where α is 100,000 to 400,000 per cm. The index is at 1550 nm, from that spectrum alone. The index leaves out the defects' absorption, below the Tauc gap or under 0.25 eV in r²SCAN. A nearly gapless cell's index can be a fifth from the others'.", "check_against_measurements": {"summary": "Against measurements on chalcogenide films and glasses, this method's mean error, and its root-mean-square error in a change, were: density 3% low and 4% (32 cases, and 1 with no value); Young's modulus 14% low and 20% (32 cases); index 7% high and 11% (18 cases); dielectric constant κ 4% high and 24% (8 cases, and 2 with no value); Tauc gap 22% low and 29% (27 cases). Over amorphous materials of all sorts, they were 1% high and 2% for 50 bond lengths, and 1% high and 13% for 53 coordination numbers. Between like materials the Tauc gap did no better than predicting no change. There were too few cases to judge dielectric constant κ. No formation energy or thermal conductivity was compared.", "properties": {"density": {"bar": "met", "least_change_taken_as_resolved": "10%"}, "Young's modulus": {"bar": "missed, with an error in a change of 20%, against a bar of 13% and 44% for predicting no change", "least_change_taken_as_resolved": "22%"}, "refractive index": {"bar": "missed, with an error in a change of 11%, against a bar of 3.5% and 22% for predicting no change", "least_change_taken_as_resolved": "13%"}, "mean bond length": {"bar": "missed, with an error in a change of 2.7% among films, against a bar of 2% and 22% for predicting no change", "least_change_taken_as_resolved": "4%"}, "mean coordination number": {"bar": "missed, with an error in a change of 13% (15% among films), against a bar of 10% and 69% for predicting no change", "least_change_taken_as_resolved": "17%"}}, "failed": {"Tauc gap, between like materials": "an error in a change of 29%, against a bar of 9% and 24% for predicting no change"}}, "remarks": ["Tauc's line is fitted to the cells' mean r²SCAN spectrum of independent electrons, raised by that much, where α is 100,000 to 400,000 cm⁻¹."], "density_g_per_cm3": {"mean": 4.84, "standard_error": 0.027, "cells": 6}, "youngs_modulus_gpa": {"mean": 20.032, "standard_error": 0.962, "cells": 6}, "refractive_index": {"mean": 3.331, "standard_error": 0.084, "cells": 4}, "static_dielectric_constant": {"mean": 16.279, "standard_error": 1.603, "cells": 2}, "tauc_gap_ev": {"mean": 0.915, "standard_error": 0.076, "cells": 4}, "mean_coordination": {"mean": 2.71, "standard_error": 0.014, "cells": 6}, "mean_bond_length_angstrom": {"mean": 2.509, "standard_error": 0.005, "cells": 6}, "formation_energy_ev_per_atom": {"mean": -0.083, "standard_error": 0.003, "cells": 6}, "reuss_lower_bound_on_youngs_modulus_gpa": 18.186, "neighbours": {"Ge": {"Ge": {"number": 0.286, "median_distance_angstrom": 2.509}, "Se": {"number": 2.067, "median_distance_angstrom": 2.396}, "Te": {"number": 1.386, "median_distance_angstrom": 2.632}}, "Se": {"Ge": {"number": 2.009, "median_distance_angstrom": 2.396}, "Te": {"number": 0.079, "median_distance_angstrom": 2.577}}, "Te": {"Ge": {"number": 1.672, "median_distance_angstrom": 2.632}, "Se": {"number": 0.098, "median_distance_angstrom": 2.577}, "Te": {"number": 0.471, "median_distance_angstrom": 2.801}}}, "spectrum": {"note": "Near and below the gap it includes the defect states that so fast a quench leaves.", "photon_energy_ev": [0.4, 0.9, 1.4, 1.9, 2.4, 2.9, 3.4, 3.9], "epsilon_2": [0.0, 1.441, 3.026, 5.528, 7.579, 8.47, 8.671, 9.005]}, "notes_on_the_results": {"remarks": ["Cell 2 gave no response to a field. Its ε∞ was very uneven or far too large, as a level in the gap can make it, and is left out.", "Cell 4 gave no response to a field. Its gap in r²SCAN is under 0.25 eV, which is too narrow for a finite field.", "HSE06's highest filled and lowest empty levels at Γ, which may be a defect's, lie 1.24, 0.58, 0.88, 0.24 eV apart in the cells. It puts the six levels on each side of the gap 0.40 eV further apart, on average, than r²SCAN does.", "The cells' own indices are 3.160, 3.431, 3.507, 3.214, and those cells' mean density is 4.831 g/cm³."]}, "run_times": ["melt and quench on a learned NEP in LAMMPS, and an anneal on PET-MAD-S 1.6, 6 runs (100 atoms): 674 to 1,076 s each on 4 vCPUs (AMD EPYC, Intel Xeon).", "r²SCAN+rVV10 relaxation in VASP, 6 runs (100 atoms): 436 to 946 s each on 16 vCPUs (AMD EPYC, Intel Xeon).", "r²SCAN response to a field in VASP, 3 runs (100 atoms): 1,238 to 3,422 s each on 16 vCPUs (AMD EPYC, Intel Xeon).", "r²SCAN+rVV10 force constants in VASP, 3 runs (100 atoms): 464 to 734 s each on 16 vCPUs (AMD EPYC, Intel Xeon).", "r²SCAN+rVV10 elastic constants in VASP, 6 runs (100 atoms): 680 to 1,447 s each on 16 vCPUs (AMD EPYC, Intel Xeon).", "HSE06 levels in VASP, 4 runs (100 atoms): 165 to 231 s each on 16 vCPUs (AMD EPYC, Intel Xeon).", "r²SCAN optical spectrum in VASP, 4 runs (100 atoms): 455 to 896 s each on 16 vCPUs (AMD EPYC).", "r²SCAN response to a field in VASP, with no result: 73 s on 16 vCPUs (Intel Xeon)."]}